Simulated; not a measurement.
{"formula": "Sb4Se3S3", "space_group": "Pmc2_1", "property": "Mössbauer parameters", "of": {"nucleus": "121Sb"}, "method": {"name": "r²SCAN+rVV10", "program": "dft", "known_error": "In our tests its isomer shifts missed 16 measured ones by 0.5 mm/s on average, and its quadrupole couplings missed 83 measured ones of various elements, three of them Sb's, by 10% in the median."}, "notes": ["The parameters are for atoms at rest. Velocities are for the γ ray of 37.13 keV. The coupling is eQVzz, for the ground level's tabulated quadrupole moment Q of −543 mb (Stone, IAEA, INDC(NDS)-0833, 2021). A site's number counts its element's sites in the structure's order.", "The isomer shift is against InSb, from the density at the nucleus by a straight line that is fitted to the measured shifts of 16 sites. In our tests that line put InSb itself at +0.47 mm/s, and not at zero. How well it ranks similar crystals hasn't been tested.", "Spin–orbit coupling is left out, which can move the gradients at and beside Sb. In our tests it moved some heavy elements' by next to nothing, and Bi's in Bi₂Se₃ by over half.", "The remaining notes are on the crystal's structure and ground state.", "Without spin–orbit coupling, a narrow gap in r²SCAN+rVV10 of a compound of Sb, Te, Hg or Tl can be too wide as well as too narrow."], "values": {"sites": {"Sb1": {"isomer_shift_mm_per_s": -6.02, "quadrupole_coupling_mm_per_s": 6.62, "Vzz_1e21_V_per_m2": -15.1, "asymmetry": 0.26, "Vzz_axis": "at 61° to its shortest bond (to S)"}, "Sb2": {"isomer_shift_mm_per_s": -6.25, "quadrupole_coupling_mm_per_s": 8.96, "Vzz_1e21_V_per_m2": -20.4, "asymmetry": 0.02, "Vzz_axis": "towards a neighbouring Se"}, "Sb3": {"isomer_shift_mm_per_s": -6.12, "quadrupole_coupling_mm_per_s": 7.53, "Vzz_1e21_V_per_m2": -17.2, "asymmetry": 0.05, "Vzz_axis": "at 15° to its shortest bond (to Se)"}, "Sb4": {"isomer_shift_mm_per_s": -6.14, "quadrupole_coupling_mm_per_s": 6.51, "Vzz_1e21_V_per_m2": -14.9, "asymmetry": 0.37, "Vzz_axis": "at 42° to its shortest bond (to S)"}}, "mean_isomer_shift_mm_per_s": -6.13}, "structure": {"cell": {"a": 3.913, "b": 11.407, "c": 11.611}, "sites": [["Sb", "2a", 0, 0.0885, 0], ["Sb", "2a", 0, 0.2937, 0.3222], ["Sb", "2b", 0.5, 0.2098, 0.6225], ["Sb", "2b", 0.5, 0.4212, 0.9395], ["Se", "2a", 0, 0.049, 0.6869], ["Se", "2a", 0, 0.3815, 0.5285], ["Se", "2b", 0.5, 0.1233, 0.4152], ["S", "2a", 0, 0.3099, 0.8472], ["S", "2b", 0.5, 0.1968, 0.0932], ["S", "2b", 0.5, 0.4454, 0.2651]], "relaxed_in": "r²SCAN+rVV10", "starting_structure": "a calculated one from the Materials Project"}, "ground_state": {"method": "r²SCAN+rVV10", "program": "dft", "energy_above_hull_meV_per_atom": 7, "magnetic_order": "none"}, "notes_on_the_results": {"notes": ["By Löwdin's projections, Sb1's valence shell holds 1.88 s and 2.41 p electrons, of which the p orbital along the axis of Vzz holds 0.89 electrons, and the two across it 0.76 each on average; Sb2's valence shell holds 1.89 s and 2.44 p electrons, of which the p orbital along the axis of Vzz holds 0.90 electrons, and the two across it 0.77 each on average; Sb3's valence shell holds 1.89 s and 2.50 p electrons, of which the p orbital along the axis of Vzz holds 0.91 electrons, and the two across it 0.80 each on average. These counts move charge from anions to cations, so they compare only between sites with like neighbours, and to about 0.03 electron. In our tests an imbalance of under 0.2 electron followed the gradient poorly. In a few test crystals an s electron was worth about −19 mm/s of shift, and a p electron +1."]}, "run_times": {"this_property": ["r²SCAN+rVV10 single point with electric field gradients (20 atoms, 90 k-points): 21 s on 16 vCPUs (AMD EPYC).", "r²SCAN+rVV10 single point (20 atoms, 90 k-points): 30 s on 16 vCPUs (AMD EPYC).", "Together these used 14 vCPU-minutes."]}}